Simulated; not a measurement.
{"material": "amorphous Si₇₄Ti₂₁Ge₅ oxide", "family": "silicate glasses and oxynitrides", "design": {"base": "Si", "second": "Ti", "second_percent": 21, "third": "Ge", "third_percent": 5, "fourth": null, "fourth_percent": 0, "nitrogen": 0}, "nominal_atomic_percent": {"Ge": 1.67, "O": 66.67, "Si": 24.67, "Ti": 7.0}, "method": "One cell of this glass, which learned potentials quenched from the melt and DFT then relaxed. One cell's values scatter about the glass's. Springs kept the hot anions from pairing. So fast a quench leaves more disorder than a real glass has, and the composition may really crystallise or unmix. VASP then calculated the cells in r²SCAN+rVV10 at one k-point, without spin. A cell counts as relaxed if no force is over 0.15 eV/Å. A learned potential proposes how the ions follow a strain or a field, and directions in which it slides are pinned. That can leave one cell's modulus a fifth too high. The moduli are Voigt's averages, an upper bound. Neighbours are counted within 1.32 times the cation's usual distance to its three nearest anions, and their means are over the cations. The mean bond length averages each kind of bond's median. The formation energy is from the elements' crystals and molecules, whose runs had their own cutoff and k-meshes, with no correction. The electrons' responses are plain r²SCAN's. The spectrum is of independent electrons on a finer mesh, with the empty bands raised by HSE06's shift. Tauc's line is fitted where α is 30,000 to 200,000 per cm, and no gap is given where it ends well below the cells' lowest transitions. The index is at 633 nm, from ε∞ in a finite field, with that spectrum's dispersion.", "check_against_measurements": {"summary": "Against measurements on dense films and bulk glasses of oxides and oxynitrides, this method's mean error, and its root-mean-square error in a change, were: density 1% low and 5% (45 cases); Young's modulus 18% low and 21% (29 cases); index 1% high and 3% (34 cases); dielectric constant κ 3% low and 37% (76 cases); Tauc gap 13% low and 23% (31 cases, and 1 with no value). Over amorphous materials of all sorts, they were 1% high and 2% for 50 bond lengths, and 1% high and 13% for 53 coordination numbers. No formation energy or thermal conductivity was compared.", "properties": {"density": {"bar": "met", "least_change_taken_as_resolved": "12%"}, "Young's modulus": {"bar": "missed, with an error in a change of 21% (23% among films), against a bar of 11% and 64% for predicting no change", "least_change_taken_as_resolved": "26%"}, "refractive index": {"bar": "missed, with an error in a change of 4.1% among films, against a bar of 3.5% and 19% for predicting no change", "least_change_taken_as_resolved": "7%"}, "dielectric constant κ": {"bar": "missed, with an error in a change of 37% (45% among films), against a bar of 15% and 90% for predicting no change", "least_change_taken_as_resolved": "57%"}, "Tauc gap": {"bar": "missed, with an error in a change of 23%, against a bar of 9% and 39% for predicting no change", "least_change_taken_as_resolved": "26%"}, "mean bond length": {"bar": "missed, with an error in a change of 2.7% among films, against a bar of 2% and 22% for predicting no change", "least_change_taken_as_resolved": "4%"}, "mean coordination number": {"bar": "missed, with an error in a change of 13% (15% among films), against a bar of 10% and 69% for predicting no change", "least_change_taken_as_resolved": "17%"}}}, "atoms_in_the_cell": {"Ge": 2, "O": 66, "Si": 24, "Ti": 7}, "density_g_per_cm3": 2.542, "youngs_modulus_gpa": 48.896, "mean_coordination": 4.091, "mean_bond_length_angstrom": 1.673, "formation_energy_ev_per_atom": -2.965, "bulk_modulus_gpa": 22.452, "shear_modulus_gpa": 21.502, "failures": [], "structure_from_the_learned_potential": {"cubic_cell_side_angstrom": 11.323, "positions_angstrom": {"Ge": [[1.841, 7.999, 5.475], [7.206, 3.125, 3.865]], "O": [[11.256, 10.346, 8.635], [8.878, 3.492, 0.342], [0.144, 3.458, 3.962], [10.881, 5.547, 8.629], [10.859, 5.633, 5.925], [10.206, 9.789, 11.024], [0.101, 7.651, 10.229], [7.013, 1.44, 4.211], [6.776, 6.401, 8.439], [5.566, 10.485, 4.762], [8.33, 10.353, 9.017], [3.148, 9.195, 5.653], [8.307, 8.337, 2.193], [8.954, 3.463, 4.009], [2.312, 0.687, 10.634], [6.661, 3.592, 2.285], [2.644, 6.478, 5.64], [6.794, 6.228, 2.754], [6.397, 9.238, 7.432], [8.677, 5.13, 7.094], [7.879, 11.25, 6.553], [4.961, 2.109, 6.485], [9.637, 7.52, 7.599], [6.198, 3.993, 4.978], [0.466, 1.408, 2.769], [6.988, 5.314, 0.328], [1.502, 9.68, 0.088], [11.213, 2.532, 11.246], [4.92, 0.844, 2.819], [3.823, 11.237, 7.111], [4.094, 10.261, 11.263], [0.031, 8.114, 1.513], [0.908, 8.204, 4.027], [2.801, 2.389, 3.276], [2.31, 3.273, 10.483], [4.176, 4.667, 6.48], [7.07, 8.208, 4.45], [9.4, 1.571, 1.828], [10.048, 9.903, 6.147], [3.995, 1.869, 8.939], [8.016, 4.301, 9.454], [5.954, 8.792, 1.162], [4.472, 7.961, 3.48], [10.21, 1.118, 6.97], [9.583, 0.564, 4.509], [5.193, 7.202, 6.138], [9.441, 5.994, 10.855], [1.409, 3.754, 1.641], [8.923, 6.366, 4.118], [1.394, 1.807, 8.491], [11.168, 5.944, 3.032], [3.909, 6.834, 8.128], [6.087, 0.411, 8.337], [0.902, 8.188, 6.912], [4.682, 5.305, 1.714], [3.003, 0.148, 4.466], [2.645, 0.05, 1.843], [0.589, 5.16, 10.985], [3.784, 7.72, 0.468], [7.806, 10.255, 0.244], [9.259, 0.939, 10.599], [2.161, 6.649, 2.337], [1.356, 11.091, 6.375], [5.455, 8.48, 9.866], [6.405, 3.891, 7.585], [7.118, 10.662, 2.677]], "Si": [[8.335, 4.805, 10.93], [2.537, 1.92, 9.633], [7.445, 4.968, 8.123], [4.844, 8.836, 11.301], [10.913, 6.103, 10.158], [1.277, 2.812, 2.936], [2.625, 10.817, 0.323], [6.275, 5.076, 1.761], [10.046, 5.976, 7.296], [3.926, 6.253, 6.612], [2.864, 10.803, 5.896], [3.33, 0.854, 3.072], [7.342, 9.512, 1.583], [7.163, 10.604, 7.864], [0.133, 8.83, 0.052], [0.714, 7.258, 2.698], [6.154, 0.183, 3.646], [7.838, 7.287, 3.368], [5.418, 3.649, 6.35], [8.94, 10.666, 10.511], [9.694, 2.104, 0.319], [1.04, 3.678, 0.079], [4.747, 1.086, 7.735], [9.39, 0.063, 6.025]], "Ti": [[10.15, 1.875, 3.438], [5.393, 8.63, 4.88], [0.409, 0.509, 7.726], [10.74, 8.966, 7.501], [3.889, 6.911, 2.068], [10.231, 5.101, 4.295], [5.584, 7.722, 8.233]]}}, "structure_relaxed_by_dft": {"cubic_cell_side_angstrom": 11.302, "positions_angstrom": {"Ge": [[1.793, 7.958, 5.481], [7.215, 3.118, 3.842]], "O": [[11.218, 10.372, 8.638], [8.911, 3.525, 0.319], [0.15, 3.457, 3.993], [10.911, 5.538, 8.611], [10.892, 5.664, 5.912], [10.184, 9.766, 10.998], [0.146, 7.655, 10.202], [7.048, 1.43, 4.208], [6.772, 6.387, 8.356], [5.537, 10.486, 4.796], [8.292, 10.326, 9.0], [3.111, 9.157, 5.633], [8.287, 8.297, 2.217], [8.961, 3.464, 4.014], [2.322, 0.679, 10.553], [6.688, 3.581, 2.255], [2.604, 6.433, 5.613], [6.772, 6.197, 2.805], [6.345, 9.207, 7.397], [8.712, 5.097, 7.069], [7.866, 11.18, 6.514], [4.96, 2.082, 6.426], [9.624, 7.507, 7.616], [6.171, 3.987, 4.923], [0.487, 1.42, 2.784], [7.011, 5.354, 0.349], [1.495, 9.696, 0.121], [11.222, 2.514, 11.234], [4.923, 0.876, 2.858], [3.789, 11.206, 7.086], [4.091, 10.236, 11.253], [0.029, 8.09, 1.507], [0.827, 8.158, 4.052], [2.814, 2.418, 3.337], [2.324, 3.277, 10.468], [4.159, 4.631, 6.448], [7.047, 8.205, 4.481], [9.389, 1.602, 1.828], [10.056, 9.861, 6.143], [3.984, 1.888, 8.878], [7.988, 4.312, 9.433], [5.945, 8.73, 1.148], [4.467, 7.978, 3.469], [10.162, 1.13, 6.919], [9.579, 0.512, 4.464], [5.143, 7.176, 6.116], [9.434, 6.03, 10.797], [1.427, 3.748, 1.658], [8.909, 6.358, 4.165], [1.378, 1.847, 8.442], [11.112, 5.897, 2.986], [3.878, 6.789, 8.109], [6.068, 0.403, 8.295], [0.913, 8.167, 6.954], [4.676, 5.291, 1.705], [2.961, 0.128, 4.439], [2.661, 0.133, 1.811], [0.588, 5.158, 10.993], [3.738, 7.699, 0.479], [7.796, 10.226, 0.263], [9.241, 0.94, 10.584], [2.158, 6.645, 2.39], [1.314, 11.056, 6.356], [5.424, 8.437, 9.841], [6.421, 3.869, 7.52], [7.073, 10.607, 2.691]], "Si": [[8.336, 4.833, 10.9], [2.529, 1.94, 9.583], [7.453, 4.949, 8.073], [4.818, 8.797, 11.281], [10.926, 6.109, 10.135], [1.292, 2.833, 2.972], [2.629, 10.829, 0.312], [6.274, 5.074, 1.764], [10.065, 5.975, 7.286], [3.886, 6.213, 6.588], [2.826, 10.767, 5.873], [3.329, 0.884, 3.081], [7.323, 9.466, 1.591], [7.136, 10.564, 7.832], [0.142, 8.826, 0.058], [0.684, 7.225, 2.703], [6.149, 0.183, 3.671], [7.815, 7.266, 3.41], [5.41, 3.627, 6.303], [8.915, 10.644, 10.494], [9.691, 2.116, 0.312], [1.057, 3.677, 0.096], [4.729, 1.076, 7.687], [9.377, 0.033, 5.987]], "Ti": [[10.143, 1.869, 3.441], [5.36, 8.627, 4.885], [0.381, 0.539, 7.699], [10.728, 8.96, 7.528], [3.882, 6.896, 2.079], [10.22, 5.09, 4.313], [5.549, 7.684, 8.201]]}}, "run_times": ["melt and quench on the learned potential PET-MAD-S 1.6 (with VASP's single points, to correct its pressure), 6 runs (99 to 102 atoms): 4,801 to 10,071 s each on 4 vCPUs (AMD EPYC).", "r²SCAN+rVV10 relaxation in VASP, 6 runs (99 to 102 atoms): 444 to 1,312 s each on 16 vCPUs (AMD EPYC).", "r²SCAN response to a field in VASP, 4 runs (99 to 102 atoms): 1,131 to 2,720 s each on 16 vCPUs (AMD EPYC).", "r²SCAN+rVV10 force constants in VASP, 4 runs (99 to 102 atoms): 730 to 1,792 s each on 16 vCPUs (AMD EPYC, Intel Xeon).", "r²SCAN+rVV10 elastic constants in VASP, 6 runs (99 to 102 atoms): 1,457 to 2,369 s each on 16 vCPUs (AMD EPYC, Intel Xeon).", "HSE06 levels in VASP, 4 runs (99 to 102 atoms): 135 to 252 s each on 16 vCPUs (AMD EPYC, Intel Xeon).", "r²SCAN optical spectrum in VASP, 4 runs (99 to 102 atoms): 304 to 848 s each on 16 vCPUs (AMD EPYC).", "r²SCAN response to a field in VASP (again, by damped steps, as the Born charges had missed their sum rule) (99 atoms): 2,558 s on 16 vCPUs (AMD EPYC)."]}